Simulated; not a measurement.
{"material": "P4/mmm CoPt(001) on Fm-3m TbAs(100)", "family": "joints between two conductors", "design": {"substrate": "TbAs", "film": "CoPt", "fit": 1}, "method": "One abrupt interface between two stoichiometric slabs in vacuum, at 0 K, with the film strained to the substrate. Indices are on the axes of each space group's standard setting. Each crystal was relaxed beforehand in r²SCAN+rVV10 in VASP. The learned potential PET-MAD ranked its faces and endings, and with D3 chose the arrangement, and but for magnetic metals and some other magnets set the film's thinning and inner displacements and each slab's far face, which DFT holds as they are. r²SCAN+rVV10 in our DFT code (PAW, 480 eV, dipole correction) relaxed up to 6 Å on each side of the interface, and the same atoms of each slab alone, for up to three pairs of endings. The values are those of the pair with the highest work of separation less the cost of its two cuts, which is the potential's less what the bare slabs gain in DFT.", "check_against_measurements": {"summary": "The works were compared with published values for 30 pairs. The 6 pairs of solid elements, whose values rest on estimated surface energies, were 0.27 J/m² off (root mean square), but the 24 of a metal on a carbide, nitride or boride, mostly measured as liquid drops and then raised by 28% (the median by which the solid metals' calculated surface energies exceed their liquids' measured surface tensions), were 1.3 J/m² too high on average, and their differences hardly beat predicting none (1.15 against 1.26 J/m²). The work functions of 41 faces, nearly all of elements, were 0.31 eV off, and 0.11 eV too low on average. Works between other compounds, and the distance, are unchecked. About a fifth of the library was added after this comparison: most of its magnets, ordered alloys and semimetals, every crystal of over 24 atoms, and those with Pr, Nd or a noble gas.", "properties": {"work of separation": {"bar": "missed, with an error in a change of 1.18 J/m², against a bar of 0.45 and 1.44 for predicting no change", "least_change_taken_as_resolved": "1.45 J/m²"}, "contact potential": {"bar": "missed, with an error in a change of 0.41 eV, against a bar of 0.30 and 0.82 for predicting no change", "least_change_taken_as_resolved": "0.45 eV"}}}, "known_limit": "Where our DFT code holds a lanthanide's 4f shell in the core, it uses pslibrary's PAW files with an added f projector. That projector was set by agreement with VASP, so a repeat in VASP isn't wholly independent.", "warnings": ["The 4f electrons of Tb are held in the core, as for a trivalent atom, by pslibrary's PAW files with an added f projector that was set by agreement with VASP.", "Nothing tests how far the two crystals would react in time, or whether this interface could be grown. Other faces, endings or oxygen contents can give very different values."], "caution": "Some of these results are doubtful; see the notes after them.", "substrate": {"formula": "TbAs", "space_group": "Fm-3m", "lattice_lengths_A": [5.824, 5.824, 5.824], "face": "(100)", "cells_in_the_ending": 1, "outer_planes_before_relaxing": "TbAs, TbAs at 2.9 Å", "on_the_relaxed_bare_face": "each element's outermost atom lies at a depth of 0.0 Å for As and 0.1 Å for Tb", "bare_work_function_eV": 3.99}, "film": {"formula": "CoPt", "space_group": "P4/mmm", "lattice_lengths_A": [2.672, 2.672, 3.711], "face": "(001)", "cells_in_the_ending": 1, "outer_planes_before_relaxing": "Pt, Co at 1.9 Å", "on_the_relaxed_bare_face": "each element's outermost atom lies at a depth of 0.0 Å for Pt and 1.8 Å for Co", "note": "The lattice lengths are the unstrained crystal's, and the bare levels the strained film's.", "bare_work_function_eV": 5.23}, "fit": "5 cells of CoPt(001) on 2 of TbAs(100), with [2-10] along [001], in 33.9 Å² and 56 atoms; the film is strained by −2.5% and −2.5% in the plane and +2.8% along its normal", "values": {"work_of_separation_J_per_m2": 2.47, "shortest_distance_across_A": 2.62, "contact_potential_eV": 1.25}, "standard_errors": {"contact_potential_eV": 0.06}, "definitions": {"work_of_separation_J_per_m2": "The energy to part the interface into two relaxed slabs, with the film still strained.", "shortest_distance_across_A": "The shortest distance between an atom of the substrate and one of the film.", "contact_potential_eV": "The film's work function less the substrate's, on the bare faces that join.", "standard_errors": "Rough allowances for tied endings, a field in a slab, charge in r²SCAN's bands or a semimetal's gap on the k-mesh. They aren't statistical, and leave out the method's own error."}, "search": ["the learned potential PET-MAD, with D3's dispersion, relaxed 32 placings of 2 pairs of endings, and has a work of separation of 2.53 J/m² for this one", "TbAs ends, before relaxing and in one cell of its face, in TbAs, TbAs at 2.9 Å", "CoPt ends, before relaxing and in one cell of its face, in Pt, Co at 1.9 Å", "the potential has no spin, and was given Y in place of Tb and Ni in place of Co", "in the search, ferromagnetic CoPt kept its bulk's structure throughout"], "other_endings": ["in the same DFT with CoPt ending in Co, Pt at 1.9 Å, which ranks 0.17 J/m² behind: contact potential +0.68 eV and work of separation 2.33 J/m², with a bare work function of 4.67 eV for CoPt and Co–As nearest across (its joined cell's furthest atom, of As, moved 0.44 Å)"], "bonding": "shortest distance across 2.62 Å (Pt–As, the film's atom first); contacts within 1.17 times their covalent radii and 0.7 Å of both atoms' shortest: Pt–As 11.8 per nm² at 2.62–2.63 Å, Pt–Tb 14.7 per nm² at 2.74–3.01 Å", "structure": {"cell_A": [[4.118, 4.118, 0.0], [-4.118, 4.118, 0.0], [0.0, 0.0, 38.4]], "symbols": "Tb As Tb As Tb As Tb As Tb As Tb As Tb As Tb As Co Pt Co Pt Co Pt Co Pt Co Pt Co Pt Co Pt Co Pt Co Pt Co Pt Co Pt Co Pt Co Pt Co Pt Co Pt Co Pt Co Pt Co Pt Co Pt Co Pt", "substrate_atoms": 16, "positions_from_the_learned_potential_A": [[2.06, 2.06, 7.11], [-0.0, 0.0, 6.97], [-0.0, 0.0, 9.91], [2.06, 2.06, 9.94], [2.06, 2.06, 12.85], [-0.0, 4.12, 12.72], [0.0, 8.23, 15.73], [2.06, 2.06, 15.81], [-2.06, 2.06, 7.11], [-0.0, 4.12, 6.97], [-0.0, 4.12, 9.91], [-2.06, 2.06, 9.94], [-2.06, 2.06, 12.85], [0.0, 0.0, 12.82], [-0.0, 4.12, 15.51], [2.06, 6.17, 15.81], [0.82, 2.46, 31.43], [-2.47, 4.93, 29.52], [0.82, 2.46, 27.61], [-2.47, 4.93, 25.71], [0.82, 2.46, 23.8], [-2.47, 4.93, 21.89], [0.82, 2.46, 19.98], [-2.47, 4.93, 18.08], [-0.83, 5.75, 31.43], [-0.0, 4.11, 29.52], [-0.83, 5.75, 27.61], [-0.0, 4.11, 25.71], [-0.83, 5.75, 23.8], [-0.0, 4.11, 21.89], [-0.83, 5.75, 19.98], [-0.0, 4.11, 18.08], [-0.0, 8.22, 31.43], [0.82, 6.58, 29.52], [-0.0, 8.22, 27.61], [0.82, 6.58, 25.71], [-0.0, 8.22, 23.8], [0.82, 6.58, 21.89], [-0.0, 8.22, 19.98], [0.82, 6.58, 18.08], [-1.65, 3.28, 31.43], [-0.83, 1.63, 29.52], [-1.65, 3.28, 27.61], [-0.83, 1.63, 25.71], [-1.65, 3.28, 23.8], [-0.83, 1.63, 21.89], [-1.65, 3.28, 19.98], [-0.83, 1.63, 18.08], [1.64, 4.93, 31.43], [2.47, 3.28, 29.52], [1.64, 4.93, 27.61], [2.47, 3.28, 25.71], [1.64, 4.93, 23.8], [2.47, 3.28, 21.89], [1.64, 4.93, 19.98], [2.47, 3.28, 18.08]], "relaxed_positions_A": [[2.06, 2.06, 7.11], [-0.0, 0.0, 6.97], [-0.0, 0.0, 9.91], [2.06, 2.06, 9.94], [2.06, 2.06, 12.82], [-0.0, 4.12, 12.8], [-0.0, 8.23, 15.66], [2.06, 2.06, 15.76], [-2.06, 2.06, 7.11], [-0.0, 4.12, 6.97], [-0.0, 4.12, 9.91], [-2.06, 2.06, 9.94], [-2.06, 2.06, 12.82], [-0.0, 0.0, 12.79], [-0.0, 4.12, 15.69], [2.06, 6.17, 15.76], [0.82, 2.46, 31.42], [-2.47, 4.93, 29.51], [0.82, 2.46, 27.6], [-2.47, 4.93, 25.69], [0.82, 2.46, 23.79], [-2.47, 4.92, 21.9], [0.84, 2.34, 19.98], [-2.45, 4.91, 18.03], [-0.83, 5.75, 31.42], [-0.0, 4.11, 29.51], [-0.83, 5.75, 27.6], [-0.0, 4.11, 25.69], [-0.83, 5.75, 23.79], [-0.0, 4.11, 21.84], [-0.84, 5.87, 19.98], [-0.0, 4.11, 18.43], [-0.0, 8.22, 31.42], [0.82, 6.58, 29.51], [-0.0, 8.22, 27.6], [0.82, 6.58, 25.69], [-0.0, 8.22, 23.79], [0.81, 6.57, 21.9], [-0.0, 8.22, 19.92], [0.8, 6.55, 18.03], [-1.65, 3.28, 31.42], [-0.83, 1.64, 29.51], [-1.65, 3.28, 27.6], [-0.83, 1.64, 25.69], [-1.65, 3.28, 23.79], [-0.82, 1.64, 21.9], [-1.77, 3.27, 19.98], [-0.81, 1.66, 18.03], [1.64, 4.93, 31.42], [2.47, 3.28, 29.51], [1.64, 4.93, 27.6], [2.47, 3.28, 25.69], [1.64, 4.93, 23.79], [2.46, 3.29, 21.9], [1.76, 4.94, 19.98], [2.44, 3.3, 18.03]], "largest_force_eV_per_A": 0.054}, "notes_on_the_results": {"warnings": ["TbAs has few states at its Fermi level, which its faces, strain or doping can therefore move, and it's calculated without spin–orbit coupling. On this k-mesh its slab shows a gap of 0.12 eV, within which that level is unsure, and the standard errors allow half of it."]}, "run_times": ["structure search with the learned potential PET-MAD and D3 (56 atoms): 87 s on 16 vCPUs (AMD EPYC).", "r²SCAN+rVV10 relaxation of a slab in our DFT code, 6 runs (16 to 56 atoms): 17 to 4,086 s each on 16 vCPUs (AMD EPYC, Intel Xeon).", "r²SCAN+rVV10 single point of a slab in our DFT code, 2 runs (56 atoms): 312 to 2,180 s each on 60 vCPUs (AMD EPYC, Intel Xeon).", "r²SCAN+rVV10 single point of a slab in our DFT code, 3 runs (16 to 40 atoms): 37 to 4,560 s each on 16 vCPUs (AMD EPYC, Intel Xeon)."]}